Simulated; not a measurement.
{"formula": "Ag2GaAlO4", "space_group": "I-4", "property": "Pockels effect", "method": {"name": "r²SCAN perturbation theory for χ⁽²⁾, the Raman tensors, the Born charges and the vibrations at Γ, in a clamped cell at 0 K and at low optical frequency", "program": "The DFT code, with our own scripts for combining those by Veithen, Gonze and Ghosez's formula", "known_error": "In our tests on three crystals whose gaps in r²SCAN are under 1.5 eV, CdSe's r was 0.9 times the measured one, GaAs's 1.4 times, and CuCl's had the wrong sign."}, "notes": ["r is in Voigt's notation, with x, y and z along a, b and c. Symmetry gives the entries that aren't listed, and all change sign in the inverted crystal.", "Each largest value is over all polarisations of the light and directions of the field. The field's sense, which isn't given, is the one that makes r positive, and its parts' signs follow that.", "A field E changes the refractive index n by −n³rE/2.", "A direction in square brackets is a lattice vector's.", "The remaining notes are on the crystal's structure and ground state.", "r²SCAN puts Cu's and Ag's filled d levels too high, so such a compound's gap is typically 0.8 to 1.5 eV too narrow, and can close."], "structure": {"cell": {"a": 5.042, "c": 8.234}, "sites": [["Ag", "2a", 0, 0, 0], ["Ag", "2c", 0, 0.5, 0.25], ["Ga", "2b", 0, 0, 0.5], ["Al", "2d", 0, 0.5, 0.75], ["O", "8g", 0.1529, 0.2563, 0.6285]], "relaxed_in": "r²SCAN", "starting_structure": "a calculated one from the Alexandria database"}, "values": {"largest_r_pm_per_V": 9.61, "largest_n3r_pm_per_V": 84.7, "largest_n3r_over_the_permittivity_along_the_field_pm_per_V": 6.87, "of_the_largest_r": {"light_polarised": "along [110]", "field": "along c", "electrons_part_pm_per_V": 5.42, "ions_part_pm_per_V": 4.17, "clamped_permittivity_along_the_field": 13.6, "vibrations_that_give_most": [{"frequency_cm-1": 66, "part_pm_per_V": 3.48, "kinetic_energy": "44% on Ag, 26% on Ga and 21% on O"}]}, "of_the_largest_n3r_over_the_permittivity": {"light_polarised": "at θ = 61° from z and φ = 43° from x", "field": "at θ = 57° from z and φ = 41° from x", "refractive_index": 2.056, "r_pm_per_V": 8.06, "electrons_part_pm_per_V": 6.29, "ions_part_pm_per_V": 1.77, "clamped_permittivity_along_the_field": 10.2, "vibrations_that_give_most": [{"frequency_cm-1": 66, "part_pm_per_V": 1.45, "kinetic_energy": "44% on Ag, 26% on Ga and 21% on O"}]}, "r_pm_per_V": {"r63": 9.59, "r41": 5.67, "r13": 0.59, "r51": 0.57}, "electrons_parts_pm_per_V": {"r63": 5.42, "r41": 5.64, "r13": 0.33, "r51": 0.34}, "ions_parts_pm_per_V": {"r63": 4.17, "r41": 0.03, "r13": 0.26, "r51": 0.22}, "refractive_indices_for_light_polarised": {"across c": 2.066, "along c": 2.026}}, "ground_state": {"method": "r²SCAN", "program": "dft", "energy_above_hull_meV_per_atom": 90, "magnetic_order": "none"}, "notes_on_the_results": {"notes": ["The electrons' response keeps r²SCAN's own gap, which is about 0.9 eV on its k-mesh, though a mesh can miss the band edges. The cell is clamped, as above its acoustic resonances, so the part that a piezoelectric strain adds is left out.", "The product n³r is largest for about the same light and field as r."]}, "run_times": {"this_property": ["r²SCAN DFPT Raman tensors and χ⁽²⁾ with their ground state (8 atoms, 5×5×5 k-mesh, 8×8×8 k-mesh for the density and further k-points of its own for the field's response): 2.5 min on 16 vCPUs (AMD EPYC).", "r²SCAN DFPT Γ-point phonons, permittivity and Born charges with their ground state (8 atoms, 6×6×6 k-mesh, further k-points of its own for the field's response): 46 s on 16 vCPUs (AMD EPYC).", "Together these used 51 vCPU-minutes."]}}